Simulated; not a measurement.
{"formula": "Ti2MoGa", "space_group": "P4/mmm", "property": "orbital make-up of the electronic states", "method": {"name": "r²SCAN, with Löwdin's projections of the states", "program": "our DFT code", "known_error": "In our tests on 61 crystals, our DFT code and VASP agreed within 0.05 eV on a centre and 1 point on a share nine times in ten, but another choice of orbitals often changes a share by 10 to 60% of itself, and typically moves a centre by 0.1 eV, or by 0.3 for an early metal's d and 0.7 for a metal's p."}, "notes": ["Our DFT code projects the states on free atoms' orbitals, made orthogonal by Löwdin's method, and our own script averages over energy, so counts and shares are approximate.", "A shell's centre is the mean energy of the middle 80% of its filled states, over all its element's atoms, and its marks are the means around their 10% and 90% points. Its count includes its share of the bonds, so a formally empty shell has one too.", "Energies are from the Fermi level, and states are counted down to −17 eV. A shell may have gaps between its marks, so its centre is a mean and needn't be a level. Weight in a distant band can pull a mark far out, and the centre too.", "Densities of states are of both spins, and are converged to about 5%, except beside narrow peaks and in dips. Those at the Fermi level are averaged over about 0.1 eV, so beside a steep edge they take in its tail.", "The rest of the states lies in shells that aren't named, such as most elements' outer s, or in no orbital, as between the atoms. Most metals' empty p shells aren't projected on, so their neighbours' counts and shares take in part of that weight."], "structure": {"cell": {"a": 3.248, "c": 5.969}, "sites": [["Ti", "2g", 0, 0, 0.24], ["Mo", "1c", 0.5, 0.5, 0], ["Ga", "1d", 0.5, 0.5, 0.5]], "relaxed_in": "r²SCAN", "starting_structure": "a calculated one from the Open Quantum Materials Database"}, "values": {"filled_shells": {"Ti 3d": {"electrons_per_atom": 2.8, "centre_eV": -1.55, "lower_mark_eV": -3.7, "upper_mark_eV": -0.3}, "Mo 4d": {"electrons_per_atom": 5.4, "centre_eV": -1.78, "lower_mark_eV": -3.3, "upper_mark_eV": -0.6}, "Ga 4s": {"electrons_per_atom": 1.2, "centre_eV": -6.72, "lower_mark_eV": -8.5, "upper_mark_eV": -3.4}, "Ga 4p": {"electrons_per_atom": 2.5, "centre_eV": -2.54, "lower_mark_eV": -5.7, "upper_mark_eV": -0.6}}, "states_at_the_fermi_level_per_eV_per_atom": 0.58, "mean_states_per_eV_per_atom_in_ranges_from_the_fermi_level": {"−1.5 to 0 eV": 1.16, "−0.3 to 0 eV": 0.71, "0 to 0.3 eV": 0.55, "0 to 1.5 eV": 0.63}, "shares_at_the_fermi_level_percent": {"Ti 3d": 55, "Mo 4d": 24, "Ga 4p": 12, "the rest": 8}, "states_at_the_fermi_level_per_eV_per_atom_of_its_element": {"Ti 3d": 0.64, "Mo 4d": 0.56, "Ga 4s": 0.011, "Ga 4p": 0.29}}, "ground_state": {"method": "r²SCAN", "program": "our DFT code", "energy_above_hull_meV_per_atom": 11, "magnetic_order": "none"}, "notes_on_the_results": {"notes": ["Within 1.5 eV of the Fermi level the density of states, per eV and atom and averaged over about 0.1 eV, is highest (1.76) at −1.35 eV. It stays above half of that from −1.68 to −0.28 eV, which reaches beyond those 1.5 eV. Within 1.5 eV of the Fermi level it is lowest (0.35) at +0.55 eV.", "The remaining notes are on the crystal's structure and ground state.", "The crystal lies 11 meV per atom above another structure of this formula, one from our own calculations in space group Cmcm."]}, "run_times": {"this_property": ["Our DFT code, r²SCAN single point with density of states (4 atoms, 726 k-points, 4,400-point k-mesh for the density of states): 20 s on 4 vCPUs (AMD EPYC)."]}}